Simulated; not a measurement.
{"formula": "ZnAs2", "space_group": "P2_1/c", "property": "Seebeck coefficient against doping and temperature", "of": {"carriers": "electrons"}, "method": {"name": "Boltzmann equation at a constant relaxation time, on r²SCAN's bands with spin–orbit coupling", "program": "The DFT code and BoltzTraP2 26.3.1", "known_error": "In our tests on 18 doped crystals with gaps under 1 eV in r²SCAN, it missed 76 measured coefficients by 24 μV/K in the median, and nine in ten by under 100. Our checks add no k-points between the lines that a note describes, so a value can occasionally be off by several times what they show, above all where many bands cross near an edge, as in a supercell."}, "notes": ["The undoped values hang on the gap, and the coefficient above all on the assumption that electrons and holes have the same relaxation time. At 300 K they hold only for a perfect crystal, since a real one's defects can outnumber so few carriers.", "Each mass is that of one parabolic band with as many electrons and the same conductivity or Seebeck coefficient. Those are of the electrons alone, and count the undoped crystal's own among them.", "The values without an axis are for grains of all orientations side by side. In so low a symmetry the axes are the conductivity's principal ones, which are found anew at each doping and temperature.", "While one sign of carrier conducts, the coefficient depends on how the relaxation time changes with energy, and not on its length. The second set of values has scattering in proportion to the density of states, which in doped crystals missed measurements by more, nearly always falling short, and sometimes had the wrong sign.", "Doping only moves the Fermi level in the static crystal's bands, which is crude at 10²¹ per cm³. Phonon drag and polarons are left out, and whether the crystal can be so doped or so heated isn't calculated."], "caution": "Some of these results are doubtful; see the notes after them.", "structure": {"cell": {"a": 9.274, "b": 7.69, "c": 8.015, "beta": 102.48}, "sites": [["Zn", "4e", 0.0817, 0.2493, 0.3946], ["Zn", "4e", 0.3888, 0.6002, 0.2232], ["As", "4e", 0.067, 0.7442, 0.8924], ["As", "4e", 0.2377, 0.5127, 0.4329], ["As", "4e", 0.2434, 0.5082, 0.9364], ["As", "4e", 0.3852, 0.5759, 0.7194]], "relaxed_in": "r²SCAN", "starting_structure": "a measured one from the Crystallography Open Database"}, "values": {"net_doping_per_cm3": [1e+18, 1e+19, 1e+20, 1e+21], "seebeck_coefficient_microvolt_per_K": {"300 K": [-270, -111, -79, -33], "600 K": [-387, -231, -145, -65], "900 K": [-158, -317, -203, -91]}, "seebeck_coefficient_with_scattering_by_density_of_states_microvolt_per_K": {"300 K": [-212, -56, 30, -1], "600 K": [-301, -122, 5, -14], "900 K": [-258, -187, -38, -15]}, "seebeck_coefficient_by_axis_microvolt_per_K": {"best conducting": {"300 K": [-272, -114, -91, -37], "600 K": [-394, -246, -166, -70], "900 K": [-116, -334, -224, -95]}, "second": {"300 K": [-268, -108, -60, null], "600 K": [-377, -212, -108, -25], "900 K": [-197, -282, -153, -56]}, "third": {"300 K": [-267, -106, -56, null], "600 K": [-378, -204, -103, -61], "900 K": [-336, -290, -157, -97]}}, "conductivity_over_relaxation_time_1e18_per_ohm_m_s": {"300 K": [0.16, 1.4, 9.4, 49], "600 K": [0.13, 1.2, 8.3, 47], "900 K": [0.32, 0.94, 7.1, 45]}, "conductivity_over_relaxation_time_by_axis_1e18_per_ohm_m_s": {"best conducting": {"300 K": [0.27, 2.4, 18, 120], "600 K": [0.23, 2.1, 17, 120], "900 K": [0.65, 1.8, 15, 110]}, "second": {"300 K": [0.12, 1.1, 6.2, null], "600 K": [0.095, 0.83, 5.0, 14], "900 K": [0.18, 0.58, 3.8, 14]}, "third": {"300 K": [0.095, 0.82, 4.2, 9.6], "600 K": [0.071, 0.62, 3.4, 11], "900 K": [0.11, 0.42, 2.7, 11]}}, "undoped_seebeck_coefficient_microvolt_per_K": {"300 K": -207, "600 K": -93, "900 K": -59}, "undoped_seebeck_coefficient_with_scattering_by_density_of_states_microvolt_per_K": {"300 K": -796, "600 K": -396, "900 K": -249}, "undoped_seebeck_coefficient_by_axis_microvolt_per_K": {"best conducting": {"300 K": -1, "600 K": 10, "900 K": -5}, "second": {"300 K": -426, "600 K": -207, "900 K": -121}, "third": {"300 K": -864, "600 K": -456, "900 K": -314}}, "undoped_conductivity_over_relaxation_time_1e18_per_ohm_m_s": {"300 K": 8.4e-05, "600 K": 0.031, "900 K": 0.29}, "undoped_conductivity_over_relaxation_time_by_axis_1e18_per_ohm_m_s": {"best conducting": {"300 K": 0.00016, "600 K": 0.061, "900 K": 0.62}, "second": {"300 K": 5.5e-05, "600 K": 0.019, "900 K": 0.16}, "third": {"300 K": 3.3e-05, "600 K": 0.011, "900 K": 0.091}}, "undoped_carriers_of_each_sign_per_cm3": {"300 K": 330000000000000.0, "600 K": 1.5e+17, "900 K": 1.9e+18}, "fermi_level_above_the_conduction_band_bottom_eV": {"300 K": [-0.01, 0.08, 0.26, 0.47], "600 K": [-0.1, 0.04, 0.22, 0.46], "900 K": [-0.16, -0.05, 0.16, 0.44]}, "conductivity_mass_in_electron_masses": {"300 K": [0.17, 0.2, 0.3, 0.58], "600 K": [0.22, 0.24, 0.34, 0.6], "900 K": [0.31, 0.32, 0.4, 0.63]}, "seebeck_mass_in_electron_masses": {"300 K": [0.17, 0.19, 0.59, 1.1], "600 K": [0.25, 0.29, 0.63, 1.1], "900 K": [0.44, 0.47, 0.71, 1.1]}, "highest_power_factor_over_relaxation_time_1e10_W_per_m_K2_s": {"300 K": 9.5, "600 K": 25, "900 K": 42}, "doping_at_that_power_factor_per_cm3": {"300 K": 3e+20, "600 K": 3e+20, "900 K": 5e+20}, "seebeck_coefficient_at_that_power_factor_microvolt_per_K": {"300 K": -70, "600 K": -107, "900 K": -127}, "with_a_coefficient_of_at_least_100_microvolt_per_K": {"highest_power_factor_over_relaxation_time_1e10_W_per_m_K2_s": {"300 K": 1.8}, "doping_at_that_power_factor_per_cm3": {"300 K": 1e+19}, "seebeck_coefficient_at_that_power_factor_microvolt_per_K": {"300 K": -101}}, "gap_of_these_bands_eV": 0.5}, "ground_state": {"method": "r²SCAN", "program": "dft", "energy_above_hull_meV_per_atom": 0, "magnetic_order": "none"}, "notes_on_the_results": {"notes": ["The undoped crystal's own electrons and holes change the coefficient by 10 μV/K or more up to 10¹⁸ per cm³ at 600 K and up to 10¹⁹ at 900 K, and the second set's often at heavier doping and lower temperature too. Those values hang on the gap, and on giving electrons and holes the same relaxation time. r²SCAN usually makes a gap too narrow. HSE06 gives these bands a gap of 0.91 eV.", "The bands have a gap of 0.50 eV, against a gap of 0.52 eV without spin–orbit coupling.", "Within 0.3 eV of their bottom, the conduction bands have minima at Γ (one valley), at the zone-boundary point k = (0.5, 0, 0) (one valley, 0.18 eV higher) and at the zone-boundary point k = (0.5, 0.5, 0) (one valley, shared by 2 bands, 0.27 eV higher). Here k is in the reciprocal axes of the conventional cell. Valleys with a barrier of under 15 meV between them count as one. Where two bands cross, the interpolation can make the crossing look like a valley.", "The sums count the calculated bands' states within 1.2 eV of the band edges, with BoltzTraP2's limit on the Fermi function's argument (fd._FD_XMAX) set to 60. For the second set, our script finds the mean squared velocity at each energy in bins of 0.005 meV, on up to eight randomly shifted k-meshes.", "BoltzTraP2 interpolated the bands from 1,573 k-points that symmetry leaves distinct, and misses further points near the edges by about 1 meV. The crystal's lattice planes lie up to 9.1 Å apart, so each k-point near a band edge was put on a line of 12 across the zone, at right angles to those planes. As a check, the sums were repeated with lines of half as many, and with a Fourier series that is smoother from one line to the next, each time with other random shifts. That changes the given tables of Seebeck coefficients and conductivities by 5% or less, with a coefficient's size taken as at least 86 μV/K and at most 500. Any that it changes by over 5%, or doesn't give, is null, as is an axis's coefficient wherever its conductivity is. So is any mass or power factor that rests on one, or itself changes by over 10%, or whose best doping isn't settled.", "The highest power factor is sought among the dopings of 10¹⁷ to 10²¹ per cm³ that give the coefficient the carriers' own sign, and leave the Fermi level within 0.5 eV of the gap. At 300 K its coefficient is under 100 μV/K in size, so the carriers' own conduction of heat would leave a poor thermoelectric.", "The remaining notes are on the crystal's structure and ground state.", "At its size, the gap in r²SCAN is typically 20 to 40% too narrow, by our tests, and can be under half the real one."]}, "run_times": {"this_property": ["r²SCAN+SOC single point with band energies, 15 runs (24 atoms, 36 k-points): from 82 s (bands at 26 k-points) to 4.2 min (bands at 123 k-points) on 16 vCPUs, summing to 44 min.", "BoltzTraP2, band interpolation and Boltzmann transport, 3 runs (24 atoms, 11 bands): from 23 s (1,573 irreducible k-points) to 50 s (1,465 irreducible k-points) on 4 vCPUs (Intel Xeon), summing to 1.9 min.", "BoltzTraP2, band interpolation and search for valleys (24 atoms, 11 bands, 475 irreducible k-points): 7 s on 4 vCPUs (AMD EPYC).", "Together these used 12 vCPU-hours."]}}